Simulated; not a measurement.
{"formula": "Ag2IrBr4F2", "space_group": "C2/m", "property": "magnetic ground state among collinear orders", "method": {"name": "r²SCAN+rVV10", "program": "The DFT code, and the DFT code for spin–orbit coupling, in r²SCAN's locally collinear form", "known_error": "On oxides and halides that come out as metals without a U in our tests, it told rightly whether a magnet has a net moment or is an antiferromagnet in 25 of 44, and gave moments to 32 of 38 that have no magnetic order. Its competing phases and elements may have used any of our builds. Put on one zero, their energies agreed within 0.13 meV per atom in nine of ten, but about one magnetic run in fifty ended in another state."}, "notes": ["The moments are spins alone, and a site's is that within a sphere whose radius is about 0.4 of its atom's shortest bond. That holds only a third to three quarters of a 4d or 5d ion's spin.", "The values with spin–orbit coupling rest on a further run, with no atom moved and the spins started along c. All the others leave it out.", "Without a U, r²SCAN+rVV10 can turn an insulating oxide or halide with moments into a metal.", "The magnetic orders were compared without spin–orbit coupling, which is strong on Ir, and can change which is lowest.", "r²SCAN+rVV10 can give a metal moments that are too large, or that the real one lacks, and can choose the wrong order."], "caution": "Some of these results are doubtful; see the notes after them.", "values": {"magnetic_order": "ferromagnetic", "kind_of_order_is_decided_in_this_method": false, "net_moment_μB_per_formula_unit": 1.0, "magnetisation_T": 0.059, "site_moments_μB": {"Ir": 0.39, "Br": 0.04, "F": 0.08}, "spin_polarisation_at_fermi_level_percent": -93, "whole_band_gap_of_the_insulating_spin_eV": 1.77, "with_spin_orbit": {"sizes_of_spin_moments_μB": {"Ir": 0.09}, "net_spin_moment_μB_per_formula_unit": 0.21}, "without_it_on_the_same_k_points": {"sizes_of_spin_moments_μB": {"Ir": 0.39}, "net_spin_moment_μB_per_formula_unit": 1.0}, "list_of_orders": [{"order": "parallel spins", "energy_meV_per_magnetic_atom": 0}, {"order": "spins opposed in all of the Ir–Ir pairs at 5.41 Å and none at 6.13 Å", "energy_meV_per_magnetic_atom": 2.5}, {"order": "spins opposed in none of the Ir–Ir pairs at 5.41 Å and half at 6.13 Å", "energy_meV_per_magnetic_atom": 10.8}, {"order": "spins opposed in none of the Ir–Ir pairs at 5.41 Å and all at 6.13 Å", "energy_meV_per_magnetic_atom": 12.0}]}, "structure": {"cell": {"a": 9.688, "b": 7.507, "c": 5.413, "beta": 92.67}, "sites": [["Ag", "4i", 0.36, 0, 0.0981], ["Ir", "2a", 0, 0, 0], ["Br", "8j", 0.1224, 0.2291, 0.2486], ["F", "4i", 0.1484, 0, 0.7713]], "relaxed_in": "r²SCAN+rVV10", "starting_structure": "a calculated one from the Alexandria database"}, "ground_state": {"method": "r²SCAN+rVV10", "program": "The DFT code, and the DFT code for spin–orbit coupling, in r²SCAN's locally collinear form", "energy_above_hull_meV_per_atom": 88}, "notes_on_the_results": {"notes": ["By their coarse meshes of k-points, the list's energies can be several meV off.", "The polarisation is averaged over about 0.1 eV, and is negative since it favours the minority spin.", "The crystal's relaxation moved far from the starting structure.", "The magnetic order is undecided, since the lowest states are too close to rank with confidence. One of them has opposed spins and no net moment, and the values are for another.", "This is the lowest state found from 15 collinear starts. The list's distances and energies, per Ir, are from rougher runs with fewer k-points, on the structure relaxed from parallel spins. With the two compared states relaxed and with the full k-points, the best other state lies 3.0 meV per Ir higher. The list leaves out further states, from +12.3 up.", "It is a half-metal, with its gap in the majority spin. The polarisation's average reaches an edge of that gap, so the polarisation isn't a half-metal's 100% in the other spin, and the crystal may only be near one.", "Spin–orbit coupling takes the ground state's density of states at the Fermi level from 0.23 to 0.13 per eV per atom.", "The spins' common axis was held where it started, and another may be lower in energy.", "With spin–orbit coupling, Ir's spin density can point many ways within each atom, and r²SCAN has no unique form for that. The run with it takes the locally collinear form, which follows the spin's direction at each point. The gap and Ir's spin can depend strongly on that choice, and on the code. The projected form, which is the DFT code's default and takes only the spin along one axis, tends to give narrower gaps, and the multicollinear form wider ones. None is known to be the most accurate.", "The integral of the spin density's size, whatever its direction, is 0.96 μB per formula unit with the coupling and 1.08 without it."]}}